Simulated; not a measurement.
{"conductor": "NiSi (MnP type)", "space_group": "Pnma (62)", "shape": "a free-standing (001) film with both faces ending in Si that, as cut, lies 0.59 Å above the next layer, of Ni", "atoms_in_the_bare_cut's_repeat": "Ni12Si12", "nominal_thickness_nm_at_r²SCAN's_lattice": 1.67, "series": ["The (001) films of NiSi (MnP type) with both faces ending in Si that, as cut, lies 0.59 Å above the next layer, of Ni", "Conductors' bare films of about 1.8 nm in thickness"], "about": "The ballistic conductance counts the channels that are open along the current, with the atoms at rest. It's the most that this perfect periodic structure could pass, with ideal contacts, and isn't a resistivity: a real line conducts far less once it's longer than a mean free path, and roughness can scatter its surface's states most.", "method": "Plane-wave PAW DFT in VASP, in r²SCAN, PBEsol and RPBE, at 450 eV, with the datasets Si and Ni, about 15 Å of vacuum and no dipole correction. The structure is r²SCAN's, and in PBEsol and RPBE it's scaled evenly to that method's own bulk volume, without being relaxed again. The self-consistent run, which gives the work function, has a Gaussian smearing of 0.06 eV, and k-points that span 60 Å or more. In its fixed potential we took the bands and their slopes at 1110 k-points in r²SCAN, on a mesh that is 3 times as fine near the Fermi level. Our own script then continued each level linearly across its cell of that mesh, found the chemical potential at 300 K, and averaged the number of open channels over the electrons' energies. The bulk's values are calculated likewise, along the same direction. The nominal thickness is that of a layer that holds the conductor's atoms at the bulk's mean volume for an atom. The excess energy is at 0 K, over as much of the bulk crystal as its atoms make. 1 fΩ m² is 10⁻¹⁵ Ω m², and one quantum is 77.5 µS.", "structure_found_by": "It's a flat cut through the crystal. It keeps r²SCAN's bulk lattice along its plane, in the shortest repeat. PBEsol relaxed all its atoms, both as cut and from a shaken start with no symmetry. The shaken one ended no lower, to within 8 meV, so r²SCAN then relaxed the other. Longer repeats and other packings weren't searched, so it needn't be the lowest form, and a real film might reconstruct or break up. r²SCAN's relaxation has 0.1 eV of smearing, and k-points that span 40 Å or more. With those it also tried a start with parallel moments and one with mixed signs. No moment of 0.1 μB stayed that lowers the cell by 3 meV. r²SCAN's final run at that structure had no spin and a conductance along [010] of 0.532 per fΩ m². Another start ended 8 meV lower, with a largest moment of 0.06 μB and a conductance along [010] of 0.512 per fΩ m². We then relaxed it once more, from that other start, with the final run's settings, and with each stage taking the last one's density. It then lay 8 meV below the first of those two states. The results are all at this last structure, where the other methods have no spin. Another magnetic order may be lower still.", "tests": "Our sums gave free electrons' exact conductance within 1% in one, two and three dimensions, but they can miscount at a node or a small gap, usually upwards, unless the mesh there is very fine. Several metals' bulk conductances are within about 1% of those that a second code, our DFT code, gave by another method, and CoSi's and CuAl2's within 3%. A finer mesh moved most tested bulks' by at most about 1%. In seven films, of Cu, Ru, Mo, NiAl, MoP, CoSi and NbAs, a cutoff of 600 eV, 5 Å more vacuum, denser k-points or a finer mesh for the bands moved r²SCAN's conductance by at most 1.1%, its excess energy by 0.4% and its work function by 0.03 eV (0.7%). ", "lab_check": "The conductance hasn't been checked against measurements. The work functions missed our check, on 24 clean faces of ten elements, in films of 1.5 nm or more, against Derry, Kern and Worth's recommended values (as arXiv:1902.07811 quotes them). On average r²SCAN's were 0.28 eV (5.9%) off, PBEsol's 0.20 eV (4.2%) and RPBE's 0.41 eV (8.7%), mostly too low, where our mark was 5%. Their changes between faces were 38 to 43% off, against a mark of 35%, though about 89% had the right sign.", "doubts": ["Some of these results are doubtful; see the notes after them."], "results": {"r²SCAN": {"ballistic_conductance_along": {"[010]": {"in_quanta_of_2e2_over_h_per_nm_of_width": 11.0, "per_area_of_the_cross_section_per_fOhm_m2": 0.511, "the_bulk's_per_fOhm_m2": 0.566, "over_the_bulk's": 0.903, "quanta_with_the_chemical_potential_shifted_by_eV": {"-0.2": 10.8, "-0.1": 11.3, "+0.1": 11.0, "+0.2": 11.1}, "percent_in_the_up_spin": 54, "conductivity_over_the_bulk's_if_all_states_had_one_lifetime": 0.786}, "[100]": {"in_quanta_of_2e2_over_h_per_nm_of_width": 10.4, "per_area_of_the_cross_section_per_fOhm_m2": 0.483, "the_bulk's_per_fOhm_m2": 0.647, "over_the_bulk's": 0.746, "quanta_with_the_chemical_potential_shifted_by_eV": {"-0.2": 9.64, "-0.1": 9.98, "+0.1": 10.9, "+0.2": 12.0}, "percent_in_the_up_spin": 48, "conductivity_over_the_bulk's_if_all_states_had_one_lifetime": 0.589}}, "density_of_states_at_the_chemical_potential_per_eV_and_atom_of_the_conductor": 0.27, "the_bulk's_density_of_states": 0.248, "work_function_eV": 4.54, "excess_energy_eV_per_atom": 0.182, "excess_energy_per_nominal_surface_J_m2": 2.04, "moments_in_the_atoms'_spheres_muB": {"least": 0.0, "most": 0.06, "sum": 0.3}}, "PBEsol": {"lengths_scaled_by": 0.9976, "ballistic_conductance_along": {"[010]": {"in_quanta_of_2e2_over_h_per_nm_of_width": 11.7, "per_area_of_the_cross_section_per_fOhm_m2": 0.546, "the_bulk's_per_fOhm_m2": 0.577, "over_the_bulk's": 0.945, "quanta_with_the_chemical_potential_shifted_by_eV": {"-0.2": 10.2, "-0.1": 10.9, "+0.1": 11.7, "+0.2": 11.1}, "conductivity_over_the_bulk's_if_all_states_had_one_lifetime": 0.786}, "[100]": {"in_quanta_of_2e2_over_h_per_nm_of_width": 10.8, "per_area_of_the_cross_section_per_fOhm_m2": 0.5, "the_bulk's_per_fOhm_m2": 0.654, "over_the_bulk's": 0.764, "quanta_with_the_chemical_potential_shifted_by_eV": {"-0.2": 9.62, "-0.1": 10.6, "+0.1": 10.6, "+0.2": 11.8}, "conductivity_over_the_bulk's_if_all_states_had_one_lifetime": 0.568}}, "density_of_states_at_the_chemical_potential_per_eV_and_atom_of_the_conductor": 0.359, "the_bulk's_density_of_states": 0.258, "work_function_eV": 4.54, "excess_energy_eV_per_atom": 0.19, "excess_energy_per_nominal_surface_J_m2": 2.15}, "RPBE": {"lengths_scaled_by": 1.0158, "ballistic_conductance_along": {"[010]": {"in_quanta_of_2e2_over_h_per_nm_of_width": 11.7, "per_area_of_the_cross_section_per_fOhm_m2": 0.535, "the_bulk's_per_fOhm_m2": 0.563, "over_the_bulk's": 0.95, "quanta_with_the_chemical_potential_shifted_by_eV": {"-0.2": 10.3, "-0.1": 11.0, "+0.1": 11.5, "+0.2": 11.0}, "conductivity_over_the_bulk's_if_all_states_had_one_lifetime": 0.782}, "[100]": {"in_quanta_of_2e2_over_h_per_nm_of_width": 10.4, "per_area_of_the_cross_section_per_fOhm_m2": 0.476, "the_bulk's_per_fOhm_m2": 0.637, "over_the_bulk's": 0.747, "quanta_with_the_chemical_potential_shifted_by_eV": {"-0.2": 9.62, "-0.1": 10.3, "+0.1": 10.3, "+0.2": 11.5}, "conductivity_over_the_bulk's_if_all_states_had_one_lifetime": 0.549}}, "density_of_states_at_the_chemical_potential_per_eV_and_atom_of_the_conductor": 0.376, "the_bulk's_density_of_states": 0.276, "work_function_eV": 4.42, "excess_energy_eV_per_atom": 0.152, "excess_energy_per_nominal_surface_J_m2": 1.66}}, "agreement_on_the_conductance_per_area": {"[010]": {"range_across_methods_as_percent_of_their_mean": 6, "it_is": "below the bulk's in every method"}, "[100]": {"range_across_methods_as_percent_of_their_mean": 5, "it_is": "below the bulk's in every method"}}, "inside_the_film": {"about": "In r²SCAN. The shares of the conductance along [010] weigh each state by its projections on the atoms' spheres, which favour d orbitals.", "layers": 24, "spacings_of_the_top_layers_in_the_bulk_and_here_A": [[0.588, 0.465], [0.681, 0.63], [0.588, 0.497]], "percent_of_the_conductance_by_layer_from_the_top": [["Si", 3.0], ["Ni", 8.5], ["Ni", 6.2], ["Si", 1.6], ["Si", 1.5], ["Ni", 6.2], ["Ni", 6.3], ["Si", 1.6], ["Si", 1.5], ["Ni", 5.9], ["Ni", 6.3], ["Si", 1.4], ["Si", 1.4], ["Ni", 6.3], ["Ni", 5.9], ["Si", 1.5], ["Si", 1.6], ["Ni", 6.3], ["Ni", 6.2], ["Si", 1.5], ["Si", 1.6], ["Ni", 6.2], ["Ni", 8.5], ["Si", 3.0]]}, "structure_in_r²SCAN": {"repeat_A": [[3.3378, 0.0, 0.0], [0.0, 5.1166, 0.0]], "currents'_directions": {"[010]": [1.0, 0.0, 0.0], "[100]": [0.0, -1.0, 0.0]}, "atoms_A": [["Si", 4.172, -0.959, 7.708], ["Ni", 2.503, -2.448, 8.174], ["Ni", 2.503, 0.052, 8.804], ["Si", 4.172, -3.488, 9.3], ["Si", 2.503, -1.626, 10.309], ["Ni", 4.172, -0.032, 10.884], ["Ni", 4.172, -2.601, 11.556], ["Si", 2.503, -4.201, 12.144], ["Si", 4.172, -0.918, 13.071], ["Ni", 2.503, -2.522, 13.668], ["Ni", 2.503, 0.038, 14.344], ["Si", 4.172, -3.474, 14.936], ["Si", 2.503, -1.642, 15.864], ["Ni", 4.172, -0.038, 16.456], ["Ni", 4.172, -2.595, 17.132], ["Si", 2.503, -4.198, 17.729], ["Si", 4.172, -0.916, 18.656], ["Ni", 2.503, -2.516, 19.244], ["Ni", 2.503, 0.032, 19.916], ["Si", 4.172, -3.491, 20.491], ["Si", 2.503, -1.629, 21.5], ["Ni", 4.172, -0.052, 21.996], ["Ni", 4.172, -2.669, 22.626], ["Si", 2.503, -4.157, 23.092]]}, "notes_on_the_results": {"doubts": ["It has moments in r²SCAN, unlike the bulk in these runs. r²SCAN tends to overestimate a metal's moments, so they may be too large or spurious.", "Only r²SCAN's values are of a state with spin, as the other methods' final runs have none, which is part of their spread.", "In r²SCAN two starts ended in different states of the spins, and this is the lowest that we found."]}, "run_times": ["r²SCAN relaxation of a bulk crystal, in VASP, 2 runs (8 atoms): 88 to 351 s each on 16 vCPUs (AMD EPYC).", "r²SCAN bands of a bulk crystal, in VASP (8 atoms): 718 s on 32 vCPUs (AMD EPYC).", "PBEsol relaxation of a bulk crystal, in VASP, which ended unfinished (8 atoms): 273 s on 16 vCPUs (AMD EPYC).", "PBEsol relaxation of a bulk crystal, in VASP (8 atoms): 122 s on 16 vCPUs (AMD EPYC).", "PBEsol bands of a bulk crystal, in VASP (8 atoms): 364 s on 32 vCPUs (AMD EPYC).", "RPBE relaxation of a bulk crystal, in VASP, which ended unfinished (8 atoms): 314 s on 16 vCPUs (AMD EPYC).", "RPBE relaxation of a bulk crystal, in VASP (8 atoms): 87 s on 16 vCPUs (AMD EPYC).", "RPBE bands of a bulk crystal, in VASP (8 atoms): 421 s on 32 vCPUs (AMD EPYC).", "PBEsol relaxation of a film, in VASP, 2 runs (24 atoms): 463 to 644 s each on 32 vCPUs (AMD EPYC, Intel Xeon).", "r²SCAN relaxation of a film, in VASP (24 atoms): 875 s on 32 vCPUs (Intel Xeon).", "r²SCAN single point of a film, in VASP, 5 runs (24 atoms): 459 to 4,179 s each on 32 vCPUs (AMD EPYC, Intel Xeon).", "r²SCAN bands of a film, in VASP, 2 runs (24 atoms): 14,046 to 32,100 s each on 32 vCPUs (AMD EPYC).", "r²SCAN single point of a bulk crystal, in VASP (8 atoms): 356 s on 16 vCPUs (Intel Xeon).", "PBEsol bands of a film, in VASP, 2 runs (24 atoms): 5,137 to 5,672 s each on 32 vCPUs (AMD EPYC).", "PBEsol single point of a bulk crystal, in VASP (8 atoms): 287 s on 16 vCPUs (Intel Xeon).", "RPBE bands of a film, in VASP, 2 runs (24 atoms): 5,283 to 7,760 s each on 32 vCPUs (AMD EPYC).", "RPBE single point of a bulk crystal, in VASP (8 atoms): 151 s on 16 vCPUs (AMD EPYC).", "r²SCAN relaxation and then bands of a film, in VASP (24 atoms): 26,372 s on 32 vCPUs (AMD EPYC)."]}